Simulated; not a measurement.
{"material": "amorphous Ge₃₂S₃₈Te₃₀", "nominal_atomic_percent": {"Ge": 32.0, "S": 38.0, "Te": 30.0}, "how_its_cells_were_made": "A learned potential (a NEP) cooled 6 melts of about 100 atoms (starting temperature 1200 K) at 0.7 K/ps, under 0.3 GPa, and another, PET-MAD, annealed them. VASP, in r²SCAN+rVV10 without spin, then relaxed each glass's atoms and volume at 0 K. The melts were cooled under a load, which was chosen to bring six trial glasses near their measured densities. So fast a quench leaves more disorder than a real glass has, and the composition may really crystallise or unmix.", "cell": "Number 3 of 6. One cell's values scatter about the glass's.", "atoms_in_the_cell": {"Ge": 32, "S": 38, "Te": 30}, "structure": {"method": "A learned potential's quench, last relaxed in r²SCAN+rVV10 by our DFT code.", "cubic_cell_side_angstrom": 14.381, "positions_angstrom": {"Ge": [[6.06, 5.11, 4.51], [2.09, 11.12, 11.54], [10.41, 11.52, 7.35], [4.11, 9.93, 6.79], [7.58, 6.7, 3.23], [4.1, 5.48, 10.65], [9.72, 13.36, 0.76], [0.29, 1.37, 3.21], [6.47, 13.3, 2.62], [9.88, 4.32, 13.24], [0.05, 3.9, 0.49], [7.49, 5.47, 11.06], [6.78, 1.93, 14.38], [9.54, 12.93, 4.31], [10.77, 5.01, 9.96], [1.87, 6.61, 13.3], [13.24, 11.14, 11.63], [0.97, 3.47, 9.38], [11.14, 6.08, 3.14], [3.82, 6.55, 7.19], [13.13, 4.55, 2.62], [12.87, 2.34, 8.0], [12.88, 5.86, 12.5], [7.72, 2.4, 3.63], [2.86, 7.61, 1.94], [4.35, 1.91, 2.93], [10.34, 14.0, 7.52], [2.67, 1.44, 9.56], [1.38, 13.26, 10.62], [14.07, 8.21, 3.29], [5.79, 2.44, 10.85], [1.38, 8.9, 6.6]], "S": [[12.72, 6.07, 10.27], [12.25, 0.5, 6.78], [10.45, 3.3, 11.36], [10.81, 11.32, 5.14], [5.27, 8.18, 7.65], [2.34, 13.71, 8.64], [3.99, 5.73, 5.09], [3.29, 8.09, 14.03], [7.26, 3.72, 9.76], [7.84, 11.77, 3.47], [5.77, 6.89, 11.13], [8.8, 14.36, 5.85], [10.93, 6.26, 13.51], [2.29, 10.29, 8.1], [2.99, 9.07, 5.05], [2.13, 6.42, 11.07], [2.21, 0.63, 11.7], [13.6, 1.96, 10.01], [6.71, 0.99, 12.23], [12.89, 2.65, 3.8], [14.14, 7.36, 13.52], [9.15, 5.33, 2.3], [4.21, 3.63, 11.91], [0.47, 9.71, 11.0], [0.23, 3.33, 7.11], [1.61, 6.83, 7.43], [4.15, 4.78, 8.51], [9.17, 6.6, 10.11], [1.18, 9.24, 2.04], [7.72, 4.94, 13.23], [13.51, 13.12, 10.61], [2.1, 4.85, 0.31], [7.51, 14.03, 0.73], [5.75, 3.75, 2.64], [10.7, 13.93, 2.7], [5.99, 0.62, 4.1], [13.57, 3.79, 12.81], [4.96, 1.27, 9.18]], "Te": [[14.17, 13.29, 3.74], [5.5, 11.22, 13.08], [8.11, 10.64, 8.2], [0.43, 5.87, 4.07], [2.36, 2.45, 4.48], [4.2, 0.92, 0.59], [9.65, 10.9, 14.31], [10.49, 6.62, 5.65], [13.63, 9.67, 5.46], [8.05, 11.76, 12.12], [0.69, 13.56, 6.42], [4.44, 11.94, 1.83], [7.17, 3.43, 6.06], [8.74, 8.48, 4.7], [12.03, 9.76, 8.37], [6.62, 7.78, 1.07], [4.32, 10.12, 10.76], [7.07, 13.08, 9.15], [10.7, 3.75, 7.71], [10.98, 0.51, 13.49], [9.26, 0.28, 9.76], [10.4, 2.64, 0.76], [13.37, 11.36, 14.22], [1.73, 11.91, 14.03], [2.81, 12.77, 4.79], [0.46, 1.36, 0.65], [11.82, 8.34, 2.02], [5.16, 12.19, 6.22], [5.03, 9.31, 2.75], [11.0, 10.12, 10.92]]}}, "density": {"method": "The volume that VASP's r²SCAN+rVV10 gave after the learned potential's quench.", "known_error": "It was about 4% under the measured density in 32 chalcogenide glasses and films.", "g_per_cm3": 4.12}, "thermal_conductivity": {"method": "Calculated by the harmonic theory of Allen and Feldman, in r²SCAN+rVV10 without spin, by our plane-wave PAW DFT code. That relaxed the cell's atoms again at its volume, to 0.003 eV/Å, and found its force constants by perturbation theory, at 300 eV and Γ. They were interpolated to 4×4×4 wavevectors, with the long-ranged forces of the Born charges. A mode's diffusivity sums its couplings to the others by the heat flux, and we gave that sum's delta function a Gaussian's standard deviation of 0.46 meV, which is four spacings of the lower half of the modes. The modes have Bose–Einstein statistics, and the structure is frozen at every temperature. Anharmonicity, the long free paths of sound waves, any electrons' heat and a film's interfaces are left out.", "known_error": "It usually reads low, and it failed its check on changes. For about 35 chalcogenide glasses and films at room temperature, it gave a median of about 0.75 of the measured value, and 0.6 to 1.15 for eight in ten. Most bulk selenides read about 0.7, as did Ge₂Sb₂Te₅, the best-measured film, while one laboratory's films and two Te-rich glasses mostly read high. It followed the changes among bulk Ge–Ga–Se glasses, but among like tellurides it did worse than assuming none. Other temperatures are unchecked, and many such glasses soften or crystallise below 600 K.", "at_300_k_w_per_m_k": 0.145, "along_x_y_and_z_at_300_k_w_per_m_k": [0.187, 0.108, 0.141], "by_temperature_w_per_m_k": {"100 K": 0.127, "150 K": 0.137, "200 K": 0.141, "250 K": 0.144, "300 K": 0.145, "400 K": 0.147, "500 K": 0.148, "600 K": 0.148}}, "dielectric_response": {"method": "Perturbation theory in r²SCAN+rVV10 by our DFT code, on one shifted k-point, with the ions' part from the harmonic modes at Γ. One soft mode can dominate that part in a cell.", "known_error": "These weren't checked against measurements, and defect levels in a quenched cell's gap can inflate them. In 99 chalcogenide cells the electronic constant was a median 6% above that of a method in VASP, and the static one 9%. In this cell, the program warned that the k-points may be too few for this response.", "electronic_dielectric_constant": 8.48, "static_dielectric_constant": 13.0, "mean_born_charges_e": {"Ge": 2.39, "S": -1.74, "Te": -0.35}}, "run_times": ["r²SCAN+rVV10 relaxation, perturbation theory with a field and Allen–Feldman sums in our DFT code (100 atoms): 862 s on 16 vCPUs (AMD EPYC)."]}